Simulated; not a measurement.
{"formula": "LaMoN3", "space_group": "P2_1/m", "property": "spin–orbit splittings at the band edges", "method": {"name": "r²SCAN with spin–orbit coupling", "program": "dft", "known_error": "In our tests on 11 semiconductors with no atom heavier than tellurium, r²SCAN's split-off energies were typically 5% under the measured ones (in Carrier and Wei, arXiv:cond-mat/0403409), while its gaps are usually too narrow, and its spin splittings have had only one test against measurement (Sakano et al., arXiv:1205.3005)."}, "notes": ["The bands, and so the gap, were made self-consistent with spin–orbit coupling, with no atom moved.", "The crystal has an inversion, which with time reversal keeps every level twofold, so no band's spins are split.", "Coordinates of k are in the reciprocal axes of the conventional cell.", "The remaining notes are on the crystal's structure and ground state.", "The gap in r²SCAN is typically 20 to 30% too narrow, by our tests."], "structure": {"cell": {"a": 5.816, "b": 3.893, "c": 7.88, "beta": 109.04}, "sites": [["La", "2e", 0.2452, 0.25, 0.191], ["Mo", "2e", 0.1437, 0.25, 0.6679], ["N", "2e", 0.0403, 0.25, 0.865], ["N", "2e", 0.4653, 0.25, 0.734], ["N", "2e", 0.9753, 0.25, 0.3901]], "relaxed_in": "r²SCAN", "starting_structure": "a calculated one from the Materials Project"}, "values": {"r²SCAN_gap_without_the_coupling_eV": 1.65, "r²SCAN_gap_with_the_coupling_eV": 1.65, "valence_top_at": "near k = (0.29, 0.29, −0.52)", "conduction_bottom_at": "Γ", "valence_spin_splitting_meV": 0, "valence_spin_splitting_coefficient_α_eV_Å": 0, "conduction_spin_splitting_meV": 0, "conduction_spin_splitting_coefficient_α_eV_Å": 0}, "ground_state": {"method": "r²SCAN", "program": "dft", "energy_above_hull_meV_per_atom": 31, "magnetic_order": "none"}, "notes_on_the_results": {"notes": ["Without the coupling, neither edge is a threefold level that lies clear of the other bands, so no split-off energy is given.", "The remaining notes are on the crystal's structure and ground state.", "The crystal lies 31 meV per atom above another structure of this formula, one from the Materials Project in space group C2/c."]}, "run_times": {"this_property": ["r²SCAN+SOC single point with band energies (10 atoms, 60 k-points, with a search for the band edges over many further k-points): 10 s on 16 vCPUs (AMD EPYC)."]}}